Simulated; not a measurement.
{"formula": "PtSn3S8", "space_group": "R-3m", "property": "electronic permittivity and Born charges", "method": {"name": "HSE06 perturbation theory, with the ions held, on the structure from r²SCAN+rVV10", "program": "dft", "known_error": "In our tests of HSE06 on 19 crystals without moments, the electronic permittivity was typically 2% from the measured one, and at worst 35% too low."}, "notes": ["The indices and the reflectance, at normal incidence, hold well below the gap and above the vibrations, and the polarisability is by Clausius and Mossotti's relation. A single permittivity is a mean over directions, and the single index and the reflectance follow from the mean electronic permittivity. The principal indices are listed lowest first, and the birefringence is their spread.", "Tensors have x along a and y in the plane of a and b, and a Born tensor is that of the atom at its site's listed position, with a row for each direction of the field. An element's sites are numbered in the structure's order.", "The structure's stability wasn't tested in HSE06.", "The values leave out spin–orbit coupling.", "The remaining notes are on the crystal's structure and ground state.", "The gap in r²SCAN+rVV10 is typically 20 to 30% too narrow, by our tests."], "caution": "Some of these results are doubtful; see the notes after them.", "structure": {"cell": {"a": 7.252, "c": 17.768}, "sites": [["Pt", "3a", 0, 0, 0], ["Sn", "9e", 0.5, 0, 0], ["S", "6c", 0, 0, 0.2502], ["S", "18h", 0.1565, 0.8435, 0.0778]], "relaxed_in": "r²SCAN+rVV10", "starting_structure": "a calculated one from the Alexandria database"}, "values": {"electronic_permittivity": 6.8, "refractive_index": 2.61, "principal_refractive_indices": [2.136, 2.815, 2.815], "birefringence": 0.679, "reflectance_below_the_gap": 0.199, "electronic_polarisability_Å3_per_formula_unit": 42.5, "electronic_permittivity_tensor": [[7.92, 0, 0], [0, 7.92, 0], [0, 0, 4.56]], "born_charges_e": [{"site": "Pt", "mean": 0.42, "tensor": [[0.64, 0, 0], [0, 0.64, 0], [0, 0, -0.02]]}, {"site": "Sn", "mean": 3.99, "tensor": [[5.94, 0, 0], [0, 4.52, 0.89], [0, 0.34, 1.5]]}, {"site": "S1", "mean": -2.08, "tensor": [[-2.69, 0, 0], [0, -2.69, 0], [0, 0, -0.87]]}, {"site": "S2", "mean": -1.37, "tensor": [[-2.01, 0.31, -0.21], [0.31, -1.64, 0.12], [-0.09, 0.05, -0.46]]}]}, "ground_state": {"method": "r²SCAN+rVV10", "program": "dft", "energy_above_hull_meV_per_atom": 15, "magnetic_order": "none"}, "notes_on_the_results": {"notes": ["Where the gap without exact exchange is narrow or closed, as it is here, HSE06's electronic permittivity can be far off."]}, "run_times": {"this_property": ["HSE06 single point (12 atoms, 3×3×3 k-mesh): 11 s on 16 vCPUs (AMD EPYC).", "HSE06 DFPT permittivity and Born charges with their ground state (12 atoms, 3×3×3 k-mesh, 4×4×4 k-mesh for the field's response in a reduced basis, 8×8×8 k-mesh for the sum of the electric susceptibility, 2×2×2 k-mesh for the exact exchange in that response): 9.8 min on 16 vCPUs (AMD EPYC).", "Together these used 2.7 vCPU-hours."]}}